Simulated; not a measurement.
{"formula": "CaBi15Ti12O48", "space_group": "P1", "property": "electric field gradients and quadrupole couplings", "method": {"name": "r²SCAN", "program": "dft", "known_error": "In our tests on 74 crystals, none a known magnet or with a U, 83 quadrupole couplings lay typically 10% from the measured ones, but small ones can be far off, and in four salts with nearly degenerate d orbitals Fe's Mössbauer splittings were mostly 1.6 to 3 times too large."}, "notes": ["The gradients are for atoms at rest. Vzz is the tensor's principal value of largest size. A coupling is the size of eQVzz/h, for the isotope's tabulated quadrupole moment Q (Stone, IAEA, INDC(NDS)-0833, 2021, and for Bi arXiv:2503.19488). A site's number counts its element's sites in the structure's order. The gradients are calculated with harder PAW data than usual, which can change the gradients at elements other than Bi by about a tenth.", "Spin–orbit coupling is left out, which can move the gradients at and beside Bi. In our tests it moved some heavy elements' by next to nothing, and Bi's in Bi₂Se₃ by over half.", "The gradients are those of the magnetic state, whose order, uneven filling of the orbitals or slight distortion can give a site a gradient or an asymmetry that the structure's symmetry forbids. Where it makes a site's atoms differ, the largest is given. An NQR line leaves out the hyperfine field of that order, which would split it.", "The remaining notes are on the crystal's structure and ground state.", "r²SCAN can choose the wrong magnetic order, or give one to a crystal that really has none."], "caution": "Some of these results are doubtful; see the notes after them.", "values": {"sites": {"Ca": {"Vzz_1e21_V_per_m2": 1.98, "asymmetry": 0.75, "isotope": "43Ca", "quadrupole_coupling_size_MHz": 1.95, "highest_NQR_line_MHz": 0.394}, "Bi1": {"Vzz_1e21_V_per_m2": -19.2, "asymmetry": 0.93, "Vzz_axis": "towards a neighbouring O", "isotope": "209Bi", "quadrupole_coupling_size_MHz": 196, "highest_NQR_line_MHz": 30.3}, "Bi2": {"Vzz_1e21_V_per_m2": 19.3, "asymmetry": 0.94, "Vzz_axis": "at 73° to its shortest bond (to O)", "isotope": "209Bi", "quadrupole_coupling_size_MHz": 197, "highest_NQR_line_MHz": 30.3}, "Bi3": {"Vzz_1e21_V_per_m2": -37.9, "asymmetry": 0.39, "Vzz_axis": "at 14° to its shortest bond (to O)", "isotope": "209Bi", "quadrupole_coupling_size_MHz": 387, "highest_NQR_line_MHz": 63.7}, "Bi4": {"Vzz_1e21_V_per_m2": -37.7, "asymmetry": 0.4, "Vzz_axis": "at 17° to its shortest bond (to O)", "isotope": "209Bi", "quadrupole_coupling_size_MHz": 385, "highest_NQR_line_MHz": 63.3}, "Bi5": {"Vzz_1e21_V_per_m2": -39.7, "asymmetry": 0.43, "Vzz_axis": "at 26° to its shortest bond (to O)", "isotope": "209Bi", "quadrupole_coupling_size_MHz": 405, "highest_NQR_line_MHz": 66.5}, "Bi6": {"Vzz_1e21_V_per_m2": -40.9, "asymmetry": 0.44, "Vzz_axis": "at 23° to its shortest bond (to O)", "isotope": "209Bi", "quadrupole_coupling_size_MHz": 418, "highest_NQR_line_MHz": 68.5}, "Bi7": {"Vzz_1e21_V_per_m2": -29.8, "asymmetry": 0.54, "Vzz_axis": "at 34° to its shortest bond (to O)", "isotope": "209Bi", "quadrupole_coupling_size_MHz": 304, "highest_NQR_line_MHz": 49.5}, "Bi8": {"Vzz_1e21_V_per_m2": -24.7, "asymmetry": 0.4, "Vzz_axis": "at 34° to its shortest bond (to O)", "isotope": "209Bi", "quadrupole_coupling_size_MHz": 252, "highest_NQR_line_MHz": 41.5}, "Bi9": {"Vzz_1e21_V_per_m2": -18.3, "asymmetry": 0.62, "Vzz_axis": "towards a neighbouring O", "isotope": "209Bi", "quadrupole_coupling_size_MHz": 187, "highest_NQR_line_MHz": 30.1}, "Bi10": {"Vzz_1e21_V_per_m2": 10.4, "asymmetry": 0.71, "Vzz_axis": "at 65° to its shortest bond (to O)", "isotope": "209Bi", "quadrupole_coupling_size_MHz": 106, "highest_NQR_line_MHz": 17.0}, "Bi11": {"Vzz_1e21_V_per_m2": -38.6, "asymmetry": 0.35, "Vzz_axis": "at 15° to its shortest bond (to O)", "isotope": "209Bi", "quadrupole_coupling_size_MHz": 394, "highest_NQR_line_MHz": 65.1}, "Bi12": {"Vzz_1e21_V_per_m2": -39.0, "asymmetry": 0.38, "Vzz_axis": "at 17° to its shortest bond (to O)", "isotope": "209Bi", "quadrupole_coupling_size_MHz": 398, "highest_NQR_line_MHz": 65.5}, "Bi13": {"Vzz_1e21_V_per_m2": -39.8, "asymmetry": 0.41, "Vzz_axis": "at 27° to its shortest bond (to O)", "isotope": "209Bi", "quadrupole_coupling_size_MHz": 407, "highest_NQR_line_MHz": 66.8}, "Bi14": {"Vzz_1e21_V_per_m2": -40.4, "asymmetry": 0.38, "Vzz_axis": "at 26° to its shortest bond (to O)", "isotope": "209Bi", "quadrupole_coupling_size_MHz": 412, "highest_NQR_line_MHz": 67.8}, "Bi15": {"Vzz_1e21_V_per_m2": -28.5, "asymmetry": 0.36, "Vzz_axis": "at 33° to its shortest bond (to O)", "isotope": "209Bi", "quadrupole_coupling_size_MHz": 291, "highest_NQR_line_MHz": 47.9}, "Ti1": {"Vzz_1e21_V_per_m2": -2.41, "asymmetry": 0.72, "isotope": "49Ti", "quadrupole_coupling_size_MHz": 14.4, "highest_NQR_line_MHz": 2.91}, "Ti2": {"Vzz_1e21_V_per_m2": 2.73, "asymmetry": 0.3, "isotope": "49Ti", "quadrupole_coupling_size_MHz": 16.3, "highest_NQR_line_MHz": 3.47}, "Ti3": {"Vzz_1e21_V_per_m2": 3.22, "asymmetry": 0.47, "isotope": "49Ti", "quadrupole_coupling_size_MHz": 19.2, "highest_NQR_line_MHz": 4.03}, "Ti4": {"Vzz_1e21_V_per_m2": 2.08, "asymmetry": 0.16, "isotope": "49Ti", "quadrupole_coupling_size_MHz": 12.4, "highest_NQR_line_MHz": 2.66}, "Ti5": {"Vzz_1e21_V_per_m2": 2.04, "asymmetry": 0.64, "isotope": "49Ti", "quadrupole_coupling_size_MHz": 12.2, "highest_NQR_line_MHz": 2.49}, "Ti6": {"Vzz_1e21_V_per_m2": 1.65, "asymmetry": 0.44, "isotope": "49Ti", "quadrupole_coupling_size_MHz": 9.87, "highest_NQR_line_MHz": 2.07}, "Ti7": {"Vzz_1e21_V_per_m2": 2.87, "asymmetry": 0.52, "isotope": "49Ti", "quadrupole_coupling_size_MHz": 17.1, "highest_NQR_line_MHz": 3.56}, "Ti8": {"Vzz_1e21_V_per_m2": 1.58, "asymmetry": 0.24, "isotope": "49Ti", "quadrupole_coupling_size_MHz": 9.46, "highest_NQR_line_MHz": 2.02}, "Ti9": {"Vzz_1e21_V_per_m2": 2.57, "asymmetry": 0.5, "isotope": "49Ti", "quadrupole_coupling_size_MHz": 15.3, "highest_NQR_line_MHz": 3.2}, "Ti10": {"Vzz_1e21_V_per_m2": -2.22, "asymmetry": 0.71, "isotope": "49Ti", "quadrupole_coupling_size_MHz": 13.2, "highest_NQR_line_MHz": 2.69}, "Ti11": {"Vzz_1e21_V_per_m2": 2.77, "asymmetry": 0.48, "isotope": "49Ti", "quadrupole_coupling_size_MHz": 16.5, "highest_NQR_line_MHz": 3.46}, "Ti12": {"Vzz_1e21_V_per_m2": 1.85, "asymmetry": 0.55, "isotope": "49Ti", "quadrupole_coupling_size_MHz": 11.1, "highest_NQR_line_MHz": 2.29}, "O1": {"Vzz_1e21_V_per_m2": -2.31, "asymmetry": 0.21, "isotope": "17O", "quadrupole_coupling_size_MHz": 1.43, "highest_NQR_line_MHz": 0.426}, "O2": {"Vzz_1e21_V_per_m2": -3.33, "asymmetry": 0.36, "isotope": "17O", "quadrupole_coupling_size_MHz": 2.06, "highest_NQR_line_MHz": 0.604}, "O3": {"Vzz_1e21_V_per_m2": 2.32, "asymmetry": 0.92, "isotope": "17O", "quadrupole_coupling_size_MHz": 1.44, "highest_NQR_line_MHz": 0.385}, "O4": {"Vzz_1e21_V_per_m2": 2.34, "asymmetry": 0.83, "isotope": "17O", "quadrupole_coupling_size_MHz": 1.45, "highest_NQR_line_MHz": 0.394}, "O5": {"Vzz_1e21_V_per_m2": -3.6, "asymmetry": 0.57, "isotope": "17O", "quadrupole_coupling_size_MHz": 2.23, "highest_NQR_line_MHz": 0.633}, "O6": {"Vzz_1e21_V_per_m2": -3.55, "asymmetry": 0.66, "isotope": "17O", "quadrupole_coupling_size_MHz": 2.2, "highest_NQR_line_MHz": 0.615}, "O7": {"Vzz_1e21_V_per_m2": 2.67, "asymmetry": 0.44, "isotope": "17O", "quadrupole_coupling_size_MHz": 1.65, "highest_NQR_line_MHz": 0.478}, "O8": {"Vzz_1e21_V_per_m2": 3.55, "asymmetry": 0.62, "isotope": "17O", "quadrupole_coupling_size_MHz": 2.19, "highest_NQR_line_MHz": 0.618}, "O9": {"Vzz_1e21_V_per_m2": 5.13, "asymmetry": 0.24, "isotope": "17O", "quadrupole_coupling_size_MHz": 3.17, "highest_NQR_line_MHz": 0.941}, "O10": {"Vzz_1e21_V_per_m2": 2.39, "asymmetry": 0.57, "isotope": "17O", "quadrupole_coupling_size_MHz": 1.48, "highest_NQR_line_MHz": 0.419}, "O11": {"Vzz_1e21_V_per_m2": -3.78, "asymmetry": 0.18, "isotope": "17O", "quadrupole_coupling_size_MHz": 2.34, "highest_NQR_line_MHz": 0.697}, "O12": {"Vzz_1e21_V_per_m2": -1.82, "asymmetry": 0.32, "isotope": "17O", "quadrupole_coupling_size_MHz": 1.13, "highest_NQR_line_MHz": 0.332}, "O13": {"Vzz_1e21_V_per_m2": -3.76, "asymmetry": 0.26, "isotope": "17O", "quadrupole_coupling_size_MHz": 2.33, "highest_NQR_line_MHz": 0.69}, "O14": {"Vzz_1e21_V_per_m2": -3.24, "asymmetry": 0.35, "isotope": "17O", "quadrupole_coupling_size_MHz": 2.01, "highest_NQR_line_MHz": 0.588}, "O15": {"Vzz_1e21_V_per_m2": -2.54, "asymmetry": 0.45, "isotope": "17O", "quadrupole_coupling_size_MHz": 1.57, "highest_NQR_line_MHz": 0.454}, "O16": {"Vzz_1e21_V_per_m2": -2.51, "asymmetry": 0.63, "isotope": "17O", "quadrupole_coupling_size_MHz": 1.56, "highest_NQR_line_MHz": 0.438}, "O17": {"Vzz_1e21_V_per_m2": -0.82, "asymmetry": 0.93, "isotope": "17O", "quadrupole_coupling_size_MHz": 0.506, "highest_NQR_line_MHz": 0.135}, "O18": {"Vzz_1e21_V_per_m2": 4.39, "asymmetry": 0.38, "isotope": "17O", "quadrupole_coupling_size_MHz": 2.72, "highest_NQR_line_MHz": 0.794}, "O19": {"Vzz_1e21_V_per_m2": -1.49, "asymmetry": 0.52, "isotope": "17O", "quadrupole_coupling_size_MHz": 0.92, "highest_NQR_line_MHz": 0.264}, "O20": {"Vzz_1e21_V_per_m2": -1.86, "asymmetry": 0.28, "isotope": "17O", "quadrupole_coupling_size_MHz": 1.15, "highest_NQR_line_MHz": 0.34}, "O21": {"Vzz_1e21_V_per_m2": -2.09, "asymmetry": 0.27, "isotope": "17O", "quadrupole_coupling_size_MHz": 1.3, "highest_NQR_line_MHz": 0.383}, "O22": {"Vzz_1e21_V_per_m2": -2.23, "asymmetry": 0.28, "isotope": "17O", "quadrupole_coupling_size_MHz": 1.38, "highest_NQR_line_MHz": 0.408}, "O23": {"Vzz_1e21_V_per_m2": -1.7, "asymmetry": 0.66, "isotope": "17O", "quadrupole_coupling_size_MHz": 1.05, "highest_NQR_line_MHz": 0.294}, "O24": {"Vzz_1e21_V_per_m2": 3.67, "asymmetry": 0.64, "isotope": "17O", "quadrupole_coupling_size_MHz": 2.27, "highest_NQR_line_MHz": 0.638}, "O25": {"Vzz_1e21_V_per_m2": -2.39, "asymmetry": 0.56, "isotope": "17O", "quadrupole_coupling_size_MHz": 1.48, "highest_NQR_line_MHz": 0.422}, "O26": {"Vzz_1e21_V_per_m2": -2.41, "asymmetry": 0.19, "isotope": "17O", "quadrupole_coupling_size_MHz": 1.49, "highest_NQR_line_MHz": 0.445}, "O27": {"Vzz_1e21_V_per_m2": 2.4, "asymmetry": 0.92, "isotope": "17O", "quadrupole_coupling_size_MHz": 1.49, "highest_NQR_line_MHz": 0.398}, "O28": {"Vzz_1e21_V_per_m2": -3.54, "asymmetry": 0.59, "isotope": "17O", "quadrupole_coupling_size_MHz": 2.19, "highest_NQR_line_MHz": 0.62}, "O29": {"Vzz_1e21_V_per_m2": -2.64, "asymmetry": 0.85, "isotope": "17O", "quadrupole_coupling_size_MHz": 1.63, "highest_NQR_line_MHz": 0.443}, "O30": {"Vzz_1e21_V_per_m2": 2.57, "asymmetry": 0.2, "isotope": "17O", "quadrupole_coupling_size_MHz": 1.59, "highest_NQR_line_MHz": 0.473}, "O31": {"Vzz_1e21_V_per_m2": -3.76, "asymmetry": 0.52, "isotope": "17O", "quadrupole_coupling_size_MHz": 2.33, "highest_NQR_line_MHz": 0.666}, "O32": {"Vzz_1e21_V_per_m2": 2.9, "asymmetry": 0.27, "isotope": "17O", "quadrupole_coupling_size_MHz": 1.79, "highest_NQR_line_MHz": 0.53}, "O33": {"Vzz_1e21_V_per_m2": 2.32, "asymmetry": 0.57, "isotope": "17O", "quadrupole_coupling_size_MHz": 1.44, "highest_NQR_line_MHz": 0.408}, "O34": {"Vzz_1e21_V_per_m2": 5.27, "asymmetry": 0.04, "isotope": "17O", "quadrupole_coupling_size_MHz": 3.26, "highest_NQR_line_MHz": 0.978}, "O35": {"Vzz_1e21_V_per_m2": -2.4, "asymmetry": 0.55, "isotope": "17O", "quadrupole_coupling_size_MHz": 1.49, "highest_NQR_line_MHz": 0.424}, "O36": {"Vzz_1e21_V_per_m2": -2.58, "asymmetry": 0.09, "isotope": "17O", "quadrupole_coupling_size_MHz": 1.6, "highest_NQR_line_MHz": 0.479}, "O37": {"Vzz_1e21_V_per_m2": 2.22, "asymmetry": 0.63, "isotope": "17O", "quadrupole_coupling_size_MHz": 1.37, "highest_NQR_line_MHz": 0.386}, "O38": {"Vzz_1e21_V_per_m2": -3.38, "asymmetry": 0.31, "isotope": "17O", "quadrupole_coupling_size_MHz": 2.09, "highest_NQR_line_MHz": 0.616}, "O39": {"Vzz_1e21_V_per_m2": -2.46, "asymmetry": 0.53, "isotope": "17O", "quadrupole_coupling_size_MHz": 1.52, "highest_NQR_line_MHz": 0.434}, "O40": {"Vzz_1e21_V_per_m2": -2.58, "asymmetry": 0.79, "isotope": "17O", "quadrupole_coupling_size_MHz": 1.59, "highest_NQR_line_MHz": 0.437}, "O41": {"Vzz_1e21_V_per_m2": 0.89, "asymmetry": 0.47, "isotope": "17O", "quadrupole_coupling_size_MHz": 0.548, "highest_NQR_line_MHz": 0.158}, "O42": {"Vzz_1e21_V_per_m2": -0.85, "asymmetry": 0.98, "isotope": "17O", "quadrupole_coupling_size_MHz": 0.525, "highest_NQR_line_MHz": 0.139}, "O43": {"Vzz_1e21_V_per_m2": -1.59, "asymmetry": 0.69, "isotope": "17O", "quadrupole_coupling_size_MHz": 0.986, "highest_NQR_line_MHz": 0.274}, "O44": {"Vzz_1e21_V_per_m2": -1.6, "asymmetry": 0.57, "isotope": "17O", "quadrupole_coupling_size_MHz": 0.988, "highest_NQR_line_MHz": 0.281}, "O45": {"Vzz_1e21_V_per_m2": -2.26, "asymmetry": 0.28, "isotope": "17O", "quadrupole_coupling_size_MHz": 1.4, "highest_NQR_line_MHz": 0.413}, "O46": {"Vzz_1e21_V_per_m2": -2.18, "asymmetry": 0.3, "isotope": "17O", "quadrupole_coupling_size_MHz": 1.35, "highest_NQR_line_MHz": 0.398}, "O47": {"Vzz_1e21_V_per_m2": -1.16, "asymmetry": 0.89, "isotope": "17O", "quadrupole_coupling_size_MHz": 0.72, "highest_NQR_line_MHz": 0.194}, "O48": {"Vzz_1e21_V_per_m2": -2.77, "asymmetry": 0.83, "isotope": "17O", "quadrupole_coupling_size_MHz": 1.71, "highest_NQR_line_MHz": 0.466}}}, "structure": {"cell": {"a": 5.425, "b": 10.762, "c": 16.872, "alpha": 90.03, "beta": 80.9, "gamma": 90.23}, "sites": [["Ca", "1a", 0.0038, 0.0023, 0.0028], ["Bi", "1a", 0.1137, 0.4984, 0.7382], ["Bi", "1a", 0.125, 1.0024, 0.7324], ["Bi", "1a", 0.2386, 0.0103, 0.4483], ["Bi", "1a", 0.2385, 0.5104, 0.4466], ["Bi", "1a", 0.3193, 0.2575, 0.294], ["Bi", "1a", 0.3209, 0.7605, 0.2919], ["Bi", "1a", 0.4723, 0.2412, 0.0035], ["Bi", "1a", 0.481, 0.7456, 0.0048], ["Bi", "1a", 0.613, 0.2469, 0.7392], ["Bi", "1a", 0.622, 0.7451, 0.7367], ["Bi", "1a", 0.7356, 0.238, 0.4483], ["Bi", "1a", 0.7407, 0.7381, 0.4461], ["Bi", "1a", 0.8205, 0.4887, 0.2937], ["Bi", "1a", 0.8223, 0.9905, 0.2934], ["Bi", "1a", 0.9742, 0.5011, 0.0039], ["Ti", "1a", 0.0897, 0.7549, 0.8675], ["Ti", "1a", 0.0902, 0.2499, 0.864], ["Ti", "1a", 0.224, 0.2547, 0.6119], ["Ti", "1a", 0.2294, 0.7481, 0.6102], ["Ti", "1a", 0.4571, 0.4956, 0.1259], ["Ti", "1a", 0.4654, 0.9974, 0.1234], ["Ti", "1a", 0.5907, 0.4961, 0.8634], ["Ti", "1a", 0.5991, 0.9933, 0.8682], ["Ti", "1a", 0.7223, 0.4973, 0.6113], ["Ti", "1a", 0.7317, 0.9934, 0.6115], ["Ti", "1a", 0.9524, 0.2465, 0.1269], ["Ti", "1a", 0.9585, 0.755, 0.1229], ["O", "1a", 0.0358, 0.3988, 0.615], ["O", "1a", 0.0509, 0.9011, 0.6152], ["O", "1a", 0.0527, 0.1278, 0.3694], ["O", "1a", 0.0527, 0.628, 0.3677], ["O", "1a", 0.0514, 0.3781, 0.3686], ["O", "1a", 0.0529, 0.8784, 0.3678], ["O", "1a", 0.076, 0.7148, 0.9785], ["O", "1a", 0.0869, 0.2144, 0.9739], ["O", "1a", 0.1975, 0.7965, 0.7476], ["O", "1a", 0.1985, 0.2859, 0.7442], ["O", "1a", 0.2251, 0.8807, 0.0844], ["O", "1a", 0.2233, 0.3801, 0.0909], ["O", "1a", 0.2481, 0.1366, 0.1085], ["O", "1a", 0.263, 0.639, 0.109], ["O", "1a", 0.2854, 0.7184, 0.5055], ["O", "1a", 0.2878, 0.2156, 0.5074], ["O", "1a", 0.3491, 0.6047, 0.8423], ["O", "1a", 0.3464, 0.0973, 0.8319], ["O", "1a", 0.4128, 0.8476, 0.8766], ["O", "1a", 0.4195, 0.344, 0.8722], ["O", "1a", 0.41, 0.9723, 0.2273], ["O", "1a", 0.4106, 0.4745, 0.2296], ["O", "1a", 0.4456, 0.6084, 0.6461], ["O", "1a", 0.4462, 0.1012, 0.649], ["O", "1a", 0.5382, 0.3462, 0.6155], ["O", "1a", 0.5459, 0.8459, 0.6168], ["O", "1a", 0.5525, 0.1196, 0.3689], ["O", "1a", 0.5506, 0.3694, 0.3692], ["O", "1a", 0.554, 0.6193, 0.3679], ["O", "1a", 0.5329, 0.034, 0.9759], ["O", "1a", 0.5537, 0.8694, 0.3677], ["O", "1a", 0.5784, 0.5262, 0.9765], ["O", "1a", 0.699, 0.4627, 0.7452], ["O", "1a", 0.7198, 0.9567, 0.746], ["O", "1a", 0.7198, 0.8661, 0.0887], ["O", "1a", 0.7276, 0.3685, 0.0908], ["O", "1a", 0.7435, 0.1133, 0.109], ["O", "1a", 0.7617, 0.6094, 0.1073], ["O", "1a", 0.7832, 0.5303, 0.5067], ["O", "1a", 0.7867, 0.0299, 0.5073], ["O", "1a", 0.8435, 0.1402, 0.8428], ["O", "1a", 0.8534, 0.6425, 0.8416], ["O", "1a", 0.9062, 0.8986, 0.8851], ["O", "1a", 0.9155, 0.3966, 0.874], ["O", "1a", 0.9081, 0.2689, 0.2308], ["O", "1a", 0.9164, 0.7768, 0.2268], ["O", "1a", 0.9487, 0.6412, 0.6461], ["O", "1a", 0.9521, 0.137, 0.648]], "relaxed_in": "r²SCAN", "starting_structure": "a guess, made by putting other elements into another crystal's structure, and relaxing or resizing it with learned potentials"}, "ground_state": {"method": "r²SCAN", "program": "dft", "energy_above_hull_meV_per_atom": 9, "magnetic_order": "ferromagnetic", "kind_of_order_is_decided_in_this_method": false}, "notes_on_the_results": {"notes": ["By Löwdin's projections, Bi13's p orbital along the axis of Vzz holds 0.62 electrons, and the two across it 0.51 each on average; Bi14's p orbital along the axis of Vzz holds 0.62 electrons, and the two across it 0.51 each on average; Bi6's p orbital along the axis of Vzz holds 0.62 electrons, and the two across it 0.51 each on average. These counts move charge from anions to cations, so they compare only between sites with like neighbours, and to about 0.03 electron. In our tests an imbalance of under 0.2 electron followed the gradient poorly.", "Where the asymmetry is near 1, Vzz's sign and axis say little.", "The remaining notes are on the crystal's structure and ground state.", "The magnetic order is undecided, since the lowest states are too close to rank with confidence.", "The gap depends on the order: in r²SCAN and on the same k-points, another state, with opposed spins and no net moment, has a gap that is 0.05 eV wider.", "The ground state's band edges weren't searched for again with spin–orbit coupling, so its gap with that may be too wide.", "In r²SCAN, a gap as narrow as this crystal's is often half the real one, or less."]}, "run_times": {"this_property": ["r²SCAN single point with electric field gradients (76 atoms, 42 k-points, spin-polarised, 800 eV cutoff): 8.9 min on 32 vCPUs (AMD EPYC).", "r²SCAN single point (76 atoms, 42 k-points, spin-polarised): 11 min on 16 vCPUs (AMD EPYC).", "Together these used 7.7 vCPU-hours."]}}